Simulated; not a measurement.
{"formula": "TiNiSn", "space_group": "F-43m", "property": "formation and cohesive energy", "units": {"formation energy": "eV per atom", "cohesive energy": "eV per atom"}, "notes": ["These energies are for 0 K, without zero-point motion, and without spin–orbit coupling unless their method names it.", "The starting structure is a calculated one from the Materials Project, with 3 atoms in the primitive cell.", "A method without structure_from relaxed the crystal itself. Its time sums all of its runs on this crystal, with any search of magnetic orders. A method with structure_from starts from that ground state, whose runs its time leaves out, and so does one with relaxed_again_from, which then relaxes the crystal by its own method. Runs on elements and free atoms, which many crystals share, are mostly left out too. Machines differ, so like runs' times can differ severalfold. K-points are counted before symmetry."], "notes_on_several_methods": [{"methods": ["HSE06", "HSE06+D3", "HSEsol", "r²SCAN0", "HSE06, corrected for spin–orbit coupling"], "note": "Elemental Ni's magnetic order and energy are in doubt, since its d orbitals have several states. In our tests in HSE06, a ferromagnet of lower symmetry lay 0.05 eV per atom below the cubic one that was compared."}], "calculated": {"learned potentials": [{"method": "MACE-MPA-0 (a learned potential that was trained on PBE), at its own relaxed structure and not DFT's", "program": "UPET 0.3.1; MACE 0.3.16; ASE 3.30", "values": {"formation energy": -0.521}, "vCPU_hours": 0.51, "longest_run": "The learned potentials MACE-MPA-0, PET-MAD, PET-OMat and PET-OMATPES, relaxation in each (2 atoms): 41 s on 4 vCPUs (AMD EPYC)", "time_is_shared_with": ["PET-OMATPES", "PET-OMat"]}, {"method": "PET-OMat (a learned potential that was trained on PBE), at its own relaxed structure and not DFT's", "program": "UPET 0.3.1; MACE 0.3.16; ASE 3.30", "values": {"formation energy": -0.536}, "vCPU_hours": 0.51, "longest_run": "The learned potentials MACE-MPA-0, PET-MAD, PET-OMat and PET-OMATPES, relaxation in each (2 atoms): 41 s on 4 vCPUs (AMD EPYC)", "time_is_shared_with": ["PET-OMATPES", "MACE-MPA-0"]}, {"method": "PET-OMATPES (a learned potential that was trained on r²SCAN), at its own relaxed structure and not DFT's", "program": "UPET 0.3.1; MACE 0.3.16; ASE 3.30", "values": {"formation energy": -0.576}, "vCPU_hours": 0.51, "longest_run": "The learned potentials MACE-MPA-0, PET-MAD, PET-OMat and PET-OMATPES, relaxation in each (2 atoms): 41 s on 4 vCPUs (AMD EPYC)", "time_is_shared_with": ["PET-OMat", "MACE-MPA-0"]}], "the local density approximation": [{"method": "LDA", "program": "our DFT code", "notes": ["Its PAW files were made for PBE, and in tests two programs' LDA formation energies typically differed by 0.01 eV per atom, and by 0.02 in oxides."], "values": {"formation energy": -0.611}, "vCPU_hours": 0.014, "longest_run": "Our DFT code, LDA relaxation (3 atoms, 7×7×7 k-mesh, 4 steps): 3 s on 4 vCPUs (AMD EPYC)"}], "GGAs": [{"method": "AM05", "program": "VASP 6.6.1", "values": {"formation energy": -0.568}}, {"method": "BLYP", "program": "our DFT code", "values": {"formation energy": -0.478}, "vCPU_hours": 0.014, "longest_run": "Our DFT code, BLYP relaxation (3 atoms, 7×7×7 k-mesh, 5 steps): 3 s on 4 vCPUs (AMD EPYC)"}, {"method": "PBE", "program": "VASP 6.6.1", "values": {"formation energy": -0.535}}, {"method": "PBE", "program": "our DFT code", "values": {"formation energy": -0.535}, "vCPU_hours": 0.019, "longest_run": "Our DFT code, PBE relaxation (3 atoms, 7×7×7 k-mesh, 4 steps): 5 s on 4 vCPUs (Intel Xeon)"}, {"method": "PBEsol", "program": "our DFT code", "values": {"formation energy": -0.581}, "vCPU_hours": 0.014, "longest_run": "Our DFT code, PBEsol relaxation (3 atoms, 7×7×7 k-mesh, 5 steps): 3 s on 4 vCPUs (AMD EPYC)"}, {"method": "PBEsol", "program": "VASP 6.6.1", "values": {"formation energy": -0.58}}, {"method": "revPBE", "program": "our DFT code", "values": {"formation energy": -0.511}, "vCPU_hours": 0.018, "longest_run": "Our DFT code, revPBE relaxation (3 atoms, 7×7×7 k-mesh, 5 steps): 4 s on 4 vCPUs (AMD EPYC)"}, {"method": "RPBE", "program": "our DFT code", "values": {"formation energy": -0.501}, "vCPU_hours": 0.019, "longest_run": "Our DFT code, RPBE relaxation (3 atoms, 7×7×7 k-mesh, 5 steps): 4 s on 4 vCPUs (AMD EPYC)"}], "GGAs with dispersion forces": [{"method": "BEEF-vdW", "program": "VASP 6.6.1", "values": {"formation energy": -0.474}}, {"method": "optB86b-vdW", "program": "VASP 6.6.1", "values": {"formation energy": -0.558}}, {"method": "optB88-vdW", "program": "VASP 6.6.1", "values": {"formation energy": -0.554}}, {"method": "PBE+D3", "program": "our DFT code", "values": {"formation energy": -0.547}, "vCPU_hours": 0.018, "longest_run": "Our DFT code, PBE+D3 relaxation (3 atoms, 7×7×7 k-mesh, 4 steps): 5 s on 4 vCPUs (Intel Xeon)"}, {"method": "rev-vdW-DF2", "program": "VASP 6.6.1", "values": {"formation energy": -0.561}}, {"method": "revPBE+D3", "program": "our DFT code", "values": {"formation energy": -0.53}, "vCPU_hours": 0.017, "longest_run": "Our DFT code, revPBE+D3 relaxation (3 atoms, 7×7×7 k-mesh, 5 steps): 3 s on 4 vCPUs (AMD EPYC)"}, {"method": "rVV10", "program": "VASP 6.6.1", "values": {"formation energy": -0.48}}, {"method": "vdW-DF-cx", "program": "VASP 6.6.1", "values": {"formation energy": -0.566}}, {"method": "vdW-DF2", "program": "VASP 6.6.1", "values": {"formation energy": -0.407}}, {"method": "vdW-DF3-opt2", "program": "VASP 6.6.1", "values": {"formation energy": -0.56}}, {"method": "BEEF-vdW, with its ensemble's spread", "program": "VASP 6.6.1", "relaxed_again_from": "r²SCAN", "uncertainty_of_the_calculation": {"formation energy": 0.11}, "values": {"formation energy": -0.474}}], "meta-GGAs": [{"method": "LAK", "program": "VASP 6.6.1", "values": {"formation energy": -0.42}, "notes_on_the_results": {"notes": ["Its formation energy is from ω-Ti (space group P6/mmm, ferrimagnetic in LAK, unlike the real metal; LAK puts this form 16 meV per atom lower than hcp Ti), ferromagnetic fcc Ni (space group Fm-3m) and grey Sn (space group Fd-3m)."]}}, {"method": "MS2", "program": "VASP 6.6.1", "values": {"formation energy": -0.572}}, {"method": "OFR2", "program": "VASP 6.6.1", "notes": ["In our tests this functional took one or more elements, which it isn't run on, to energies that seem too low by over 0.1 eV per atom. A compound could do the same."], "values": {"formation energy": -0.593}}, {"method": "r²SCAN", "program": "our DFT code", "values": {"formation energy": -0.581, "cohesive energy": 4.78}, "vCPU_hours": 0.053, "longest_run": "Our DFT code, r²SCAN single point (3 atoms, 6×6×6 k-mesh, spin-polarised): 13 s on 4 vCPUs (Intel Xeon)"}, {"method": "r²SCAN", "program": "VASP 6.6.1", "values": {"formation energy": -0.579, "cohesive energy": 4.75}}, {"method": "r²SCAN", "program": "ABINIT 10.8.3", "values": {"formation energy": -0.584}}, {"method": "r²SCAN+D3", "program": "our DFT code", "values": {"formation energy": -0.594}, "vCPU_hours": 0.031, "longest_run": "Our DFT code, r²SCAN+D3 relaxation (3 atoms, 7×7×7 k-mesh, 5 steps): 6 s on 4 vCPUs (AMD EPYC)"}, {"method": "r²SCAN+D4", "program": "our DFT code", "values": {"formation energy": -0.592}, "vCPU_hours": 0.03, "longest_run": "Our DFT code, r²SCAN+D4 relaxation (3 atoms, 7×7×7 k-mesh, 4 steps): 5 s on 4 vCPUs (AMD EPYC)"}, {"method": "r²SCAN+rVV10", "program": "our DFT code", "values": {"formation energy": -0.598, "cohesive energy": 5.03}, "vCPU_hours": 0.047, "longest_run": "Our DFT code, r²SCAN+rVV10 relaxation (3 atoms, 7×7×7 k-mesh, 4 steps): 8 s on 4 vCPUs (AMD EPYC)", "notes_on_the_results": {"notes": ["Its formation energy is from ω-Ti (space group P6/mmm, lower in r²SCAN+rVV10 than its usual form), ferromagnetic fcc Ni (space group Fm-3m) and grey Sn (space group Fd-3m)."]}}, {"method": "r²SCAN+rVV10, corrected for spin–orbit coupling", "program": "our DFT code", "structure_from": "r²SCAN+rVV10", "spin_orbit_shift_from": {"formation energy": "r²SCAN+rVV10+SOC in our DFT code", "cohesive energy": "r²SCAN+rVV10+SOC in our DFT code"}, "values": {"formation energy": -0.598}, "vCPU_hours": 0.012, "longest_run": "Our DFT code, r²SCAN+rVV10+SOC single point with band energies (3 atoms, 6×6×6 k-mesh, bands at 10 k-points): 11 s on 4 vCPUs (AMD EPYC)", "notes_on_the_results": {"notes": ["Its formation energy is from ω-Ti (space group P6/mmm, lower in r²SCAN+rVV10 than its usual form), ferromagnetic fcc Ni (space group Fm-3m) and grey Sn (space group Fd-3m)."]}}, {"method": "r²SCAN, corrected for spin–orbit coupling", "program": "our DFT code", "structure_from": "r²SCAN", "spin_orbit_shift_from": {"formation energy": "r²SCAN+SOC in our DFT code", "cohesive energy": "r²SCAN+SOC in our DFT code"}, "values": {"formation energy": -0.581}, "vCPU_hours": 0.0089, "longest_run": "Our DFT code, r²SCAN+SOC single point with band energies (3 atoms, 6×6×6 k-mesh, bands at 10 k-points): 8 s on 4 vCPUs (Intel Xeon)"}], "hybrid functionals": [{"method": "HSE06", "program": "our DFT code", "values": {"formation energy": -0.583}, "vCPU_hours": 0.43, "longest_run": "Our DFT code, HSE06 relaxation (3 atoms, 6×6×6 k-mesh, 4 steps): 24 s on 16 vCPUs (AMD EPYC)", "notes_on_the_results": {"notes": ["Its formation energy is from ω-Ti (space group P6/mmm, ferrimagnetic in the lowest state that our search found in HSE06, unlike the real metal; HSE06 puts this form 38 meV per atom lower than hcp Ti), fcc Ni (space group Fm-3m, antiferromagnetic in the lowest state that our search found in HSE06, unlike the real metal) and grey Sn (space group Fd-3m)."]}}, {"method": "HSE06+D3", "program": "our DFT code", "values": {"formation energy": -0.648}, "vCPU_hours": 0.64, "longest_run": "Our DFT code, HSE06+D3 relaxation (3 atoms, 6×6×6 k-mesh, 5 steps): 70 s on 16 vCPUs (AMD EPYC)", "notes_on_the_results": {"notes": ["Its formation energy is from ω-Ti (space group P6/mmm, ferrimagnetic in the lowest state that our search found in HSE06+D3, unlike the real metal; HSE06+D3 puts this form 37 meV per atom lower than hcp Ti), ferromagnetic fcc Ni (space group Fm-3m) and grey Sn (space group Fd-3m)."]}}, {"method": "HSEsol", "program": "our DFT code", "values": {"formation energy": -0.64}, "vCPU_hours": 0.55, "longest_run": "Our DFT code, HSEsol relaxation (3 atoms, 6×6×6 k-mesh, 5 steps): 46 s on 16 vCPUs (AMD EPYC)", "notes_on_the_results": {"notes": ["Its formation energy is from ω-Ti (space group P6/mmm, ferrimagnetic in the lowest state that our search found in HSEsol, unlike the real metal; HSEsol puts this form 27 meV per atom lower than hcp Ti), ferromagnetic fcc Ni (space group Fm-3m) and grey Sn (space group Fd-3m)."]}}, {"method": "r²SCAN0", "program": "our DFT code", "values": {"formation energy": -0.554}, "vCPU_hours": 0.78, "longest_run": "Our DFT code, r²SCAN0 relaxation (3 atoms, 6×6×6 k-mesh, 4 steps): 48 s on 16 vCPUs (AMD EPYC)", "notes_on_the_results": {"notes": ["Its formation energy is from ω-Ti (space group P6/mmm, ferrimagnetic in the lowest state that our search found in r²SCAN0, unlike the real metal; r²SCAN0 puts this form 99 meV per atom lower than hcp Ti), fcc Ni (space group Fm-3m, antiferromagnetic in the lowest state that our search found in r²SCAN0, unlike the real metal) and grey Sn (space group Fd-3m)."]}}, {"method": "HSE06, corrected for spin–orbit coupling", "program": "our DFT code", "structure_from": "HSE06", "spin_orbit_shift_from": {"formation energy": "r²SCAN+SOC in our DFT code"}, "values": {"formation energy": -0.583}, "vCPU_hours": 0.079, "longest_run": "Our DFT code, HSE06+SOC single point (3 atoms, 4×4×4 k-mesh): 16 s on 16 vCPUs (AMD EPYC)", "notes_on_the_results": {"notes": ["Its formation energy is from ω-Ti (space group P6/mmm, ferrimagnetic in the lowest state that our search found in HSE06, unlike the real metal; HSE06 puts this form 38 meV per atom lower than hcp Ti), fcc Ni (space group Fm-3m, antiferromagnetic in the lowest state that our search found in HSE06, unlike the real metal) and grey Sn (space group Fd-3m)."]}}], "the RPA": [{"method": "RPA", "program": "VASP 6.6.1", "structure_from": "r²SCAN", "qualified_as": {"formation energy": "from hcp Ti and white Sn"}, "uncertainty_of_the_calculation": {"formation energy": 0.04, "cohesive energy": 0.29}, "notes": ["The RPA's orbitals, r²SCAN's and not PBEsol's, were chosen here partly because they matched measured energies and volumes slightly better, in tests that may have included this crystal."], "values": {"formation energy": -0.59, "cohesive energy": 4.64}}], "quantum Monte Carlo and coupled clusters": [{"method": "diffusion Monte Carlo", "program": "QMCPACK 4.4.0; Quantum ESPRESSO 7.5", "structure_from": "r²SCAN", "uncertainty_of_the_calculation": {"cohesive energy": 0.09}, "notes": ["In our tests, compounds of Ti were bound too weakly, by up to 0.8 eV for each such atom, so the cohesive energy of TiNiSn may be up to 0.27 eV per atom too low, beyond its error.", "In our tests, compounds of Ga, Ge, In, Sn, Pb and Bi, whose pseudopotentials have the outer d shell in the core, were bound from 0.5 eV too strongly to 1.2 too weakly for each such atom, so the cohesive energy of TiNiSn may be off by up to 0.40 eV per atom, beyond its error.", "Spin–orbit coupling, which is left out, lowers the free atoms by about 0.14 eV per atom, by measured or calculated levels, so the cohesive energy of TiNiSn is too high by up to about that much, here and in a functional alike."], "values": {"cohesive energy": 4.18}, "notes_on_the_results": {"notes": ["In our tests, compounds of V, Cr and Fe were bound too weakly, by up to 2.4 eV for each such atom, and some compounds of Ni may be too, so the cohesive energy of TiNiSn may be up to 0.80 eV per atom too low, beyond its error."]}}]}, "without_a_value": [{"methods": ["PBE+U in our DFT code"], "why": "Our set-up doesn't run it: PBE+U's Hubbard U and elements' energies were fitted to oxides, and don't hold in an alloy."}, {"methods": ["SCAN in VASP"], "why": "Our set-up doesn't run it."}, {"methods": ["revTPSS in VASP"], "why": "Our set-up doesn't run it."}, {"methods": ["r²SCAN-L in VASP"], "why": "Our set-up doesn't run it."}, {"methods": ["AFQMC on cohesion, on r²SCAN in our DFT code"], "why": "Our set-up doesn't run it: This set-up of AFQMC has no energy for a free atom of Ni."}], "notes_on_the_results": {"notes_on_several_methods": [{"methods": ["r²SCAN", "r²SCAN, corrected for spin–orbit coupling"], "note": "Its formation energy is from ω-Ti (space group P6/mmm, lower in r²SCAN than its usual form), ferromagnetic fcc Ni (space group Fm-3m) and grey Sn (space group Fd-3m)."}]}}